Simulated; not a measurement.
{"formula": "Ba3ZrSn2O9", "space_group": "P-3m1", "property": "effective masses", "method": {"name": "r²SCAN without spin–orbit coupling or phonons, as the bare bands' conductivity masses, averaged over each edge's carriers at 300 K", "program": "The DFT code and BoltzTraP2 26.3.1", "known_error": "In our tests against HSE06 with spin–orbit coupling, r²SCAN's mean masses were 8% off for the electrons of 12 semiconductors and 13% off for the holes of nine, which were mostly too light."}, "notes": ["A carrier's mass is the harmonic mean over directions.", "The distance to the next band is the least at one k-point, among the states within 0.1 eV of the edge.", "The remaining notes are on the crystal's structure and ground state.", "The gap in r²SCAN is typically 20 to 30% too narrow, by our tests."], "structure": {"cell": {"a": 5.875, "c": 7.197}, "sites": [["Ba", "1a", 0, 0, 0], ["Ba", "2d", "1/3", "2/3", 0.3302], ["Zr", "1b", 0, 0, 0.5], ["Sn", "2d", "1/3", "2/3", 0.8339], ["O", "3e", 0.5, 0, 0], ["O", "6i", 0.1677, 0.8323, 0.6683]], "relaxed_in": "r²SCAN", "starting_structure": "a calculated one from the Alexandria database"}, "values": {"electron_mass_mₑ": 0.36, "electron_masses_by_direction_mₑ": {"in the ab plane": 0.32, "along c": 0.48}, "electron_density_of_states_mass_mₑ": 0.36, "effective_density_of_conduction_states_at_300_K_per_cm3": 5.4e+18, "conduction_bottom_at": "Γ", "distance_to_the_next_conduction_band_eV": 1.55, "hole_mass_mₑ": 2.0, "hole_masses_by_direction_mₑ": {"in the ab plane": 2.0, "along c": 2.0}, "hole_density_of_states_mass_mₑ": 6.5, "effective_density_of_valence_states_at_300_K_per_cm3": 4.2e+20, "valence_top_at": "A", "distance_to_the_next_valence_band_eV": 0.0}, "ground_state": {"method": "r²SCAN", "program": "dft", "energy_above_hull_meV_per_atom": 0, "magnetic_order": "none"}, "notes_on_the_results": {"notes": ["Three bands meet at the valence top."]}, "run_times": {"this_property": ["r²SCAN single point with band energies (15 atoms, 4×4×4 k-mesh, bands at 38 k-points): 12 s on 4 vCPUs (AMD EPYC).", "r²SCAN single point with band energies, 5 runs (15 atoms, 4×4×4 k-mesh): from 10 s (bands at 126 k-points) to 18 s (bands at 320 k-points) on 16 vCPUs, summing to 65 s.", "BoltzTraP2, band interpolation and Boltzmann transport (15 atoms, 8 bands, 611 irreducible k-points): 15 s on 4 vCPUs (AMD EPYC).", "Together these used 19 vCPU-minutes."]}}